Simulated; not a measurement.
{"formula": "Rb3Dy2TmO6", "space_group": "C2/m", "property": "refractive index and optical absorption", "method": {"name": "r²SCAN by independent particles, moved to HSE06's gap, without excitons, local fields, phonons or spin–orbit coupling", "program": "our DFT code", "known_error": "We have no test with 4f electrons held in the core, and in our tests on 54 other crystals with direct gaps over 1.2 eV, it missed the refractive index measured below the gap by 3% on average."}, "notes": ["The 4f electrons of Dy and Tm are held in the core, so every transition from or to them is missing, and the real crystal can absorb light below these onsets.", "Coordinates of k are in the reciprocal axes of the conventional cell.", "The remaining notes are on the crystal's structure and ground state.", "Dy and Tm are calculated as trivalent, with their 4f electrons held in the core, so those moments and levels are left out. Their PAW files are pslibrary's, regenerated with an added f projector that was set by agreement with VASP.", "Tm's empty 4f level may really lie below the conduction band, and narrow the gap.", "The gap in r²SCAN is usually too narrow, unless a real 4f level lies inside it."], "values": {"refractive_index_at_long_wavelengths": 1.83, "electronic_permittivity": 3.34, "refractive_index_at_589_nm": 1.86, "refractive_index_at_589_nm_by_polarisation": {"perpendicular to the ab plane": 1.81, "along a": 1.88, "along b": 1.88}, "birefringence_at_long_wavelengths": 0.06, "birefringence_at_589_nm": 0.064, "abbe_number": 43, "onset_of_direct_absorption_at_1_per_μm_eV": 5.28, "onset_above_band_gap_eV": 0.18, "onset_of_direct_absorption_at_10_per_μm_eV": 5.58, "direct_absorption_at_589_nm_per_μm": 0, "efficiency_of_an_ideal_solar_cell_0.5_μm_thick_by_direct_absorption_percent": 0.0}, "structure": {"cell": {"a": 5.986, "b": 10.368, "c": 6.8, "beta": 107.06}, "sites": [["Rb", "2a", 0, 0, 0], ["Rb", "4g", 0, 0.3336, 0], ["Dy", "4h", 0, 0.1667, 0.5], ["Tm", "2d", 0, 0.5, 0.5], ["O", "4i", 0.2294, 0, 0.6749], ["O", "8j", 0.2227, 0.3356, 0.6748]], "relaxed_in": "r²SCAN", "starting_structure": "a calculated one from the Alexandria database"}, "ground_state": {"method": "r²SCAN", "program": "our DFT code", "energy_above_hull_meV_per_atom": 2, "magnetic_order_without_4f_moments": "none"}, "notes_on_the_results": {"notes": ["Every transition is moved up by 1.00 eV, which makes the least direct gap 5.20 eV, as in HSE06. The band gap in HSE06 is 5.10 eV, and without phonons nothing is absorbed between the two.", "The transition across r²SCAN's least direct gap, at the zone-boundary point k = (0.5, 0.5, −0.5), is weak: its Kane energy 2|p|²/m is 0.02 eV, as a mean over polarisations. That is summed over the 2 transitions within about 0.03 eV of the lowest. The first transition at that point whose mean Kane energy is 1 eV or more lies 2.95 eV higher.", "The polarisations' onsets lie close together: their spread, from where one reaches 1 per μm to where all do, is 0.05 eV.", "Up to 12 eV, the mean ε₂, smoothed by 0.1 eV, has peaks of 2.7 at 7.3 eV, 2.8 at 8.1 eV and 4.7 at 9.7 eV.", "The onsets share the error of HSE06's gap. In our tests on crystals other than halides to which it gave 4 to 6 eV, HSE06 missed 14 measured band gaps by 0.4 eV on average, nearly always too narrow, and 28 edges of absorption by as much, either way."]}, "run_times": {"this_property": ["Our DFT code, HSE06 single point with band energies (12 atoms, 30 k-points, bands at 7 k-points): 3.3 min on 16 vCPUs (Intel Xeon).", "Our DFT code, r²SCAN single point with independent-particle optics (12 atoms, 100 k-points, 105 bands, k·p interpolation between the k-points): 2.0 min on 4 vCPUs (Intel Xeon).", "Our DFT code, r²SCAN single point with independent-particle optics (12 atoms, 100 k-points, 1 k-point for the optics, 38 empty bands): 35 s on 4 vCPUs (Intel Xeon).", "Together these used 64 vCPU-minutes."]}}